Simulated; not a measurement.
{"formula": "Ba3IrZn2", "space_group": "Pnma", "property": "relaxed structure and formation energy", "method": {"name": "r²SCAN", "program": "dft", "known_error": "On alloys and other crystals with few anions or none in our tests, it missed measured formation enthalpies by 0.05 eV per atom and volumes by 1.5% on average. Its competing phases and elements may have used any of our builds. Put on one zero, their energies agreed within 0.13 meV per atom in nine of ten, but about one magnetic run in fifty ended in another state."}, "notes": ["The values with spin–orbit coupling rest on a further run, with no atom moved. All the others leave it out.", "The hull is built from a list of measured and predicted phases of these elements, in the same method. Most of those were relaxed by a learned potential and then loosely by DFT, which in a few left the potential's cell as it was.", "In our tests the cohesive energies of 22 transition metals missed by 0.4 eV per atom on average, and a compound carries its elements' errors in proportion.", "The states at the Fermi level are averaged over about 0.1 eV.", "A label such as Ba1 counts that element's sites, in the structure's order.", "The formation energy is relative to bcc Ba, fcc Ir and hcp Zn.", "Our list of phases has no other structure of this formula, so none was compared."], "values": {"formation_energy_eV_per_atom": -0.261, "energy_above_hull_meV_per_atom": 31, "cohesive_energy_eV_per_atom": 2.96, "band_gap_eV": 0.0, "states_at_fermi_level_per_eV_per_atom": 0.77, "unenhanced_sommerfeld_coefficient_mJ_per_K2_per_mol_of_atoms": 1.82, "density_g_per_cm3": 5.95, "volume_Å3_per_atom": 34.17, "magnetic_order": "none", "formation_energy_with_spin_orbit_eV_per_atom": -0.252, "band_gap_with_spin_orbit_eV": 0.0, "states_at_fermi_level_with_spin_orbit_per_eV_per_atom": 0.76, "dimensions_of_bonding": 3, "is_polar": false, "nearest_neighbours_Å": {"Ir–Zn": 2.55, "Ba–Zn": 3.2, "Ba–Ir": 3.21}, "neighbours": {"Ba1": "1 Ir at 3.37 Å and 5 Zn (2 at 3.45, 2 at 3.61 and 1 at 4.17 Å)", "Ba2": "4 Zn (1 at 3.20, 2 at 3.36 and 1 at 3.92 Å), 2 Ir at 3.21 Å and 7 Ba at 4.22 to 4.48 Å [1 more Zn at 4.37 Å]", "Ba3": "5 Zn (1 at 3.28, 2 at 3.37 and 2 at 3.51 Å), 3 Ir at 3.39 Å and 5 Ba (2 at 4.01, 1 at 4.22 and 2 at 4.23 Å)", "Ir": "3 Zn (1 at 2.55 and 2 at 2.58 Å) and 6 Ba (2 at 3.21, 1 at 3.37 and 3 at 3.39 Å)", "Zn1": "1 Ir at 2.55 Å and 7 Ba (6 at 3.36 to 3.61 and 1 at 4.17 Å)", "Zn2": "2 Ir at 2.58 Å (121° apart) and 7 Ba at 3.20 to 3.92 Å"}, "lowest_mixture_of_other_formulas": [{"formula": "BaIrZn3", "space_group": "Imma", "share_of_atoms": 0.53, "formation_energy_eV_per_atom": -0.393, "structure_is_from": "OQMD"}, {"formula": "Ba6Ir", "space_group": "Pnma", "share_of_atoms": 0.424, "formation_energy_eV_per_atom": -0.181, "structure_is_from": "Alexandria"}, {"formula": "Ba2Zn", "space_group": "I4/mmm", "share_of_atoms": 0.045, "formation_energy_eV_per_atom": -0.149, "structure_is_from": "the Materials Project"}], "energy_above_that_mixture_meV_per_atom": 31}, "structure": {"cell": {"a": 13.489, "b": 4.482, "c": 13.566}, "sites": [["Ba", "4c", 0.0685, 0.25, 0.1295], ["Ba", "4c", 0.214, 0.25, 0.7997], ["Ba", "4c", 0.3908, 0.25, 0.0564], ["Ir", "4c", 0.1308, 0.25, 0.3702], ["Zn", "4c", 0.2813, 0.25, 0.4843], ["Zn", "4c", 0.4501, 0.25, 0.8219]], "relaxed_in": "r²SCAN", "before_relaxation": {"source": "a calculated one from the Alexandria database", "space_group": "Pnma", "cell": {"a": 13.5, "b": 4.546, "c": 13.644}, "sites": [["Ba", "4c", 0.066, 0.25, 0.1287], ["Ba", "4c", 0.215, 0.25, 0.7968], ["Ba", "4c", 0.3902, 0.25, 0.0545], ["Ir", "4c", 0.1284, 0.25, 0.3674], ["Zn", "4c", 0.2823, 0.25, 0.4824], ["Zn", "4c", 0.4543, 0.25, 0.8199]]}}, "notes_on_the_results": {"notes": ["DFT reaches this structure both by itself and after a learned potential has taken the relaxation's first steps. No distortion of lower symmetry was looked for, except any that an order of spins or orbitals brings, so the crystal may be unstable against one.", "No lower state came from starting with parallel spins."]}, "run_times": {"relaxation_and_ground_state": ["The learned potential PET-MAD, first guess at the structure, which DFT may not use (24 atoms): 18 s on 4 vCPUs (AMD EPYC).", "r²SCAN single point, 3 runs (24 atoms): from 53 s (40 k-points, light settings) to 3.0 min (12 k-points, spin-polarised) on 4 vCPUs (Intel Xeon), summing to 6.5 min.", "r²SCAN single point, 3 runs (24 atoms): from 13 s (108 k-points) to 29 s (40 k-points, spin-polarised, light settings) on 16 vCPUs, summing to 61 s.", "r²SCAN relaxation, 2 runs (24 atoms): 17 s (20 k-points, 4 steps) and 31 s (48 k-points, 9 steps) on 16 vCPUs.", "r²SCAN single point with band energies (24 atoms, 48 k-points, bands at 61 k-points): 58 s on 16 vCPUs (Intel Xeon).", "r²SCAN single point with density of states (24 atoms, 32 k-points, 256-point k-mesh for the density of states): 19 s on 16 vCPUs (AMD EPYC).", "r²SCAN+SOC single point with density of states (24 atoms, 32 k-points, 256-point k-mesh for the density of states): 67 s on 16 vCPUs (AMD EPYC).", "Together these used 95 vCPU-minutes."]}}